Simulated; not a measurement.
{"reaction": "MoCl4(PMe3)2 → MoCl3(PMe3)2 + Cl", "what": "Loss of Cl from tetrachlorobis(trimethylphosphine)molybdenum as a radical, in the gas", "ligands": {"PMe3": "trimethylphosphine"}, "about": "Each species is calculated as one uncharged molecule in vacuum, in its lowest form found, whatever its form in a real solid, liquid or vapour. Molecules are chosen to fill series, and some have never been made.", "series": ["Loss of Cl from MoCl4Z2 (Z neutral) as a radical, in the gas"], "method": {"program": "The DFT code, in Gaussian basis sets, with all electrons and scalar relativity (X2C).", "structures": "Shapes, conformers and spins were searched with the learned potential OrbMol-v2. The lowest few of each spin were then relaxed in PBE0-D3(BJ), which also gave the harmonic vibrations. That used x2c-TZVPPall on C and H, and the energies' basis on other atoms.", "energies": "Single points on those structures, each with a search for lower electronic states, in x2c-TZVPPall (quadruple zeta from K on) with added diffuse functions, and with no counterpoise correction. Open shells are unrestricted, and so is a singlet where that lowers it. Each species has the spin that is lowest in ωB97M-V, which is the main method. ωB97M(2) is a double hybrid. Its second-order term can fail badly for a partly filled d shell, above all in the first row.", "thermal_terms": "An ideal gas at 1 bar, of rigid rotors with PBE0-D3(BJ)'s unscaled harmonic vibrations. The entropy of modes under about 100 cm⁻¹ is damped by Grimme's formula. Only one conformer counts, so entropies and free energies of floppy molecules are rough. All the methods share these terms, and the spin–orbit shift.", "charges_and_bond_orders": "Intrinsic charges and spin populations come from the DFT code's own form of intrinsic atomic orbitals, and bond orders are Wiberg–Mayer indices in similar orbitals.", "spin_orbit_coupling": "Its shift is that of self-consistent two-component PBE0, in a triple-zeta basis with spin–orbit core potentials on heavy atoms. A light degenerate radical has its first-order lowering instead, and a free F, Cl or Br atom has its hydride's shift plus that lowering (an atom's from the DFT code's built-in PBE atom)."}, "check_against_measurements": "On 30 measured transition metals' bond enthalpies (nearly all to F, Cl or methyl, and none of them to Zr or Hf), ωB97M-V is off by a mean of 18 kJ/mol (4.8%), and passes the marks that were set beforehand. Its changes between like molecules are 23% off, and 47 of the 49 clear ones have the right sign. The other methods' mean errors are PBE0-D3(BJ) 3.7%, r²SCAN-D4 6.2%, ωB97M(2) 5.3%, CCSD(T) 3.8% on 25. CCSD(T)'s leaves out 1 case with a free Cu atom or opposed spins, withheld by a rule made after this check showed that such values can be far off.", "check_of_the_search": "Of 139 random reactions that were searched again, with 2.5 times the effort and other random starts, 0 of 263 species and 2 of 32 saddles came out over 4 kJ/mol lower. The largest fall in a barrier was 41 kJ/mol (13%). The reaction enthalpies moved by a mean of 0.1 kJ/mol (0.04%). That leaves out 1 whose repeat hadn't ended.", "products_less_reactants": {"enthalpy_at_298_K_kJ_per_mol": {"ωB97M-V": 306.9, "PBE0-D3(BJ)": 312.1, "r²SCAN-D4": 327.6, "ωB97M(2)": 320.4}, "agreement": "The 4 values agree on its sign. They span 21 kJ/mol, or 7% of ωB97M-V's.", "its_parts_kJ_per_mol": {"ωB97M-V electronic energy": 312.7, "spin–orbit shift": -3.5, "PBE0-D3(BJ) zero-point energy": -4.4, "heating to 298 K": 2.0}, "PBE0-D3(BJ)_entropy_at_298_K_J_per_mol_K": 135, "ωB97M-V_Gibbs_energy_at_1_bar_kJ_per_mol": {"298 K": 267, "500 K": 239, "700 K": 212}, "D3(BJ)_dispersion's_part_of_PBE0's_value_kJ_per_mol": 12.3}, "the_broken_bond_in_PBE0-D3(BJ)": {"ligand": "Cl", "distances_Å": {"Mo–Cl": 2.349}, "bond_order": 0.75, "relaxed_force_constant_N_per_m": 159, "ligand's_intrinsic_charge_e": -0.43, "ligand's_Bader_charge_e": -0.58, "electronic_energy_to_part_the_unrelaxed_fragments_kJ_per_mol": 355, "their_relaxation_afterwards_kJ_per_mol": {"the rest": -36, "the ligand": 0}}, "ceilings_on_the_rate": {"method": "A rough ceiling, as no path was searched: the equilibrium constant, times the rate at which the two products would rejoin if every collision of hard spheres 5 Å across did so, and at most kT/h. A barrier to rejoining, a change of spin or the need to line up makes the real rate lower, perhaps by powers of ten. It's the forward rate alone, in the high-pressure limit, so a small molecule at a reactor's pressure can be far slower, and a surface far faster. The rates aren't checked against measurements, and an error of 10 kJ/mol changes one 8-fold at 300 °C. The methods share their entropies, whose error can be tenfold too, and isn't in the spread.", "200 °C": {"log10_of_the_rate_per_s": {"ωB97M-V": -17.0, "PBE0-D3(BJ)": -17.6, "r²SCAN-D4": -19.3, "ωB97M(2)": -18.5}, "spread_across_methods_in_powers_of_ten": 2.3, "in_ωB97M-V": {"set_by": "the products' parting", "ΔH_kJ_per_mol": 307, "log10_of_the_prefactor_of_exp(−ΔH/RT)_per_s": 16.9}}, "300 °C": {"log10_of_the_rate_per_s": {"ωB97M-V": -11.1, "PBE0-D3(BJ)": -11.6, "r²SCAN-D4": -13.0, "ωB97M(2)": -12.4}, "spread_across_methods_in_powers_of_ten": 1.9, "in_ωB97M-V": {"set_by": "the products' parting", "ΔH_kJ_per_mol": 307, "log10_of_the_prefactor_of_exp(−ΔH/RT)_per_s": 16.8}}, "400 °C": {"log10_of_the_rate_per_s": {"ωB97M-V": -7.0, "PBE0-D3(BJ)": -7.4, "r²SCAN-D4": -8.6, "ωB97M(2)": -8.1}, "spread_across_methods_in_powers_of_ten": 1.6, "in_ωB97M-V": {"set_by": "the products' parting", "ΔH_kJ_per_mol": 307, "log10_of_the_prefactor_of_exp(−ΔH/RT)_per_s": 16.8}}}, "species": [{"species": "MoCl4(PMe3)2", "name": "tetrachlorobis(trimethylphosphine)molybdenum", "formula": "C6H18Cl4MoP2", "spin": "triplet", "⟨S²⟩_in_ωB97M-V": 2.013, "spins_tried": ["singlet", "triplet"], "electronic_energies_of_other_low_spins_over_this_one_kJ_per_mol": {"broken-symmetry singlet (a mixture of spins, with ⟨S²⟩ = 1.00 in ωB97M-V)": {"ωB97M-V": 39.9, "PBE0-D3(BJ)": 40.0, "r²SCAN-D4": 45.9, "ωB97M(2)": 38.6}}, "starts_relaxed": {"by the learned potential": 66, "by DFT, until clearly higher": 5}, "in_PBE0-D3(BJ)": {"bonds_to_the_centre": [{"ligand": "Cl", "count": 2, "distances_Å": {"Mo–Cl": 2.336}, "bond_order": 0.78, "relaxed_force_constant_N_per_m": 168, "ligand's_intrinsic_charge_e": -0.42}, {"ligand": "Cl", "count": 2, "distances_Å": {"Mo–Cl": 2.349}, "bond_order": 0.75, "relaxed_force_constant_N_per_m": 159, "ligand's_intrinsic_charge_e": -0.43}, {"ligand": "PMe3", "count": 2, "distances_Å": {"Mo–P": 2.542}, "bond_order": 0.48, "relaxed_force_constant_N_per_m": 119, "ligand's_intrinsic_charge_e": 0.36}], "angles_degrees": {"Cl–Mo–Cl": [90, 179], "Cl–Mo–P": [87, 90, 91, 92], "P–Mo–P": [176]}, "centre's_charge_e": {"intrinsic": 0.98, "Bader": 1.78}, "centre's_intrinsic_spin_population": 1.82, "dipole_moment_D": 0.33, "highest_filled_level_eV": -6.43, "orbital_gap_eV": 2.91, "zero_point_energy_kJ_per_mol": 616.1, "entropy_at_298_K_J_per_mol_K": 678, "strongest_harmonic_infrared_bands_[cm⁻¹,km/mol]": [[349, 174], [352, 109], [971, 400], [1311, 72], [3058, 55]], "atoms_Å": "Mo 0.000 0.000 0.000; Cl 1.780 0.492 -1.429; Cl -0.975 -1.331 -1.672; Cl -1.759 -0.525 1.462; Cl 0.952 1.366 1.639; C 0.223 -3.560 0.802; P 1.193 -2.036 0.946; C 2.784 -2.433 0.174; C 1.556 -1.903 2.716; H 0.037 -3.767 -0.252; H -0.738 -3.411 1.295; H 0.749 -4.400 1.259; H 3.227 -3.322 0.628; H 2.630 -2.600 -0.892; H 3.457 -1.584 0.288; H 2.228 -1.062 2.880; H 0.626 -1.703 3.249; H 2.009 -2.823 3.091; C -3.131 1.620 -0.974; P -1.345 1.930 -0.964; C -0.946 2.295 -2.694; C -1.160 3.515 -0.104; H -3.666 2.450 -1.439; H -3.475 1.481 0.050; H -3.322 0.700 -1.526; H -1.080 1.386 -3.282; H 0.100 2.593 -2.764; H -1.588 3.087 -3.083; H -1.456 3.391 0.937; H -1.770 4.288 -0.574; H -0.110 3.809 -0.122"}}, {"species": "MoCl3(PMe3)2", "name": "trichlorobis(trimethylphosphine)molybdenum", "formula": "C6H18Cl3MoP2", "spin": "quartet", "⟨S²⟩_in_ωB97M-V": 3.768, "spins_tried": ["doublet", "quartet"], "electronic_energies_of_other_low_spins_over_this_one_kJ_per_mol": {"broken-symmetry doublet (a mixture of spins, with ⟨S²⟩ = 0.95 in ωB97M-V)": {"ωB97M-V": 25.9, "PBE0-D3(BJ)": 27.9, "r²SCAN-D4": 25.1, "ωB97M(2)": 13.3}}, "starts_relaxed": {"by the learned potential": 66, "by DFT, until clearly higher": 4}, "in_PBE0-D3(BJ)": {"bonds_to_the_centre": [{"ligand": "Cl", "count": 2, "distances_Å": {"Mo–Cl": 2.378}, "bond_order": 0.65, "relaxed_force_constant_N_per_m": 157, "ligand's_intrinsic_charge_e": -0.53}, {"ligand": "Cl", "count": 1, "distances_Å": {"Mo–Cl": 2.362}, "bond_order": 0.67, "relaxed_force_constant_N_per_m": 164, "ligand's_intrinsic_charge_e": -0.5}, {"ligand": "PMe3", "count": 1, "distances_Å": {"Mo–P": 2.408}, "bond_order": 0.79, "relaxed_force_constant_N_per_m": 177, "ligand's_intrinsic_charge_e": 0.48}, {"ligand": "PMe3", "count": 1, "distances_Å": {"Mo–P": 2.538}, "bond_order": 0.49, "relaxed_force_constant_N_per_m": 112, "ligand's_intrinsic_charge_e": 0.29}], "angles_degrees": {"Cl–Mo–Cl": [94, 95, 163], "Cl–Mo–P": [85, 86, 96, 99, 173], "P–Mo–P": [101]}, "centre's_charge_e": {"intrinsic": 0.79, "Bader": 1.45}, "centre's_intrinsic_spin_population": 2.72, "dipole_moment_D": 8.4, "highest_filled_level_eV": -5.44, "orbital_gap_eV": 3.16, "zero_point_energy_kJ_per_mol": 611.7, "entropy_at_298_K_J_per_mol_K": 649, "strongest_harmonic_infrared_bands_[cm⁻¹,km/mol]": [[346, 145], [965, 144], [971, 131], [982, 90], [1307, 67]], "atoms_Å": "Mo 0.000 0.000 0.000; Cl -0.380 1.043 -2.103; Cl 0.308 -0.376 2.331; Cl -1.891 -1.406 -0.170; C 1.061 -3.335 0.330; P 1.288 -1.895 -0.741; C 3.089 -1.685 -0.832; C 0.800 -2.432 -2.398; H -0.003 -3.567 0.364; H 1.625 -4.190 -0.049; H 1.388 -3.080 1.337; H 3.473 -1.449 0.160; H 3.561 -2.602 -1.189; H 3.331 -0.871 -1.514; H 1.358 -3.320 -2.698; H -0.269 -2.643 -2.382; H 0.974 -1.618 -3.102; C 1.007 3.248 0.878; P 1.828 1.740 0.270; C 2.722 2.318 -1.203; C 3.148 1.463 1.487; H 0.251 3.556 0.154; H 0.518 3.026 1.827; H 1.725 4.058 1.020; H 1.997 2.556 -1.980; H 3.329 3.194 -0.969; H 3.373 1.525 -1.574; H 3.725 2.376 1.648; H 2.697 1.132 2.422; H 3.818 0.681 1.130"}}, {"species": "Cl", "name": "chlorine atom", "formula": "Cl", "smiles": "[Cl]", "spin": "doublet", "⟨S²⟩_in_ωB97M-V": 0.752}], "run_times": ["search over shapes, conformers and spins, with the learned potential OrbMol-v2, 2 runs (30 to 31 atoms): 522 to 608 s each on 4 vCPUs (AMD EPYC).", "PBE0-D3(BJ) relaxations and vibrations, in the DFT code, 2 runs (30 to 31 atoms): 1,858 to 3,171 s each on 16 vCPUs (AMD EPYC).", "single points in four functionals, with PBE0's charges and bond orders, in the DFT code, 4 runs (30 to 31 atoms): 246 to 457 s each on 16 vCPUs (AMD EPYC).", "PBE0-D3(BJ) relaxations and vibrations, in the DFT code (1 atoms): 5 s on 4 vCPUs (Intel Xeon).", "single points in four functionals, with PBE0's charges and bond orders, in the DFT code (1 atoms): 7 s on 4 vCPUs (Intel Xeon).", "PBE0 single points without and with spin–orbit coupling, in the DFT code, 2 runs (30 to 31 atoms): 153 to 271 s each on 16 vCPUs (AMD EPYC).", "PBE0 single points without and with spin–orbit coupling, in the DFT code (2 atoms): 3 s on 4 vCPUs (AMD EPYC).", "PBE0-D3(BJ) single points of the two unrelaxed fragments, in the DFT code (30 atoms): 40 s on 8 vCPUs (AMD EPYC)."]}